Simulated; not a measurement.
{"material": "amorphous SiO₂/largely crystalline HfO₂ with an oxide layer of 75% Mg and 25% Ca", "family": "dipole layers between amorphous silica and largely crystalline hafnia", "design": {"dopant": "Mg", "codopant": "Ca", "share": 25}, "added_cations_1e14_per_cm2": {"Ca": 1.81, "Mg": 5.44}, "method": "Learned potentials made this structure. NEP89 quenched the two films, and PET-MAD relaxed them, and then, with every mass set to 25 u, melted the middle of the stack at 5000 K, held it at 3200 K for 4.5 ps, cooled it to 1400 K in 9 ps and then to 100 K, and relaxed it. r²SCAN at 500 eV (PAW, Γ point, dipole correction) then relaxed it for up to 12 steps, towards 0.12 eV/Å. Atoms tagged 0 stayed where the potentials put them, and those tagged 2 moved as one body. The undoped stacks' and crystalline oxides' values were calculated beforehand in the DFT code, with the same PAW files. A threshold shift is the vacuum step of a blank, which is the same stack with a layer of HfO₂, less this stack's.", "check_against_measurements": "This method missed its check: for six elements, differences between mean shifts were 0.32 V off, where 0.25 was allowed and predicting no change gives 0.44. That supports a large change's direction, and not its size. The other quantities are unchecked. No measured shift was compared for Ca.", "limits": "There is no silicon channel, gate metal or fixed charge, and the layer was put at the interface by hand. The potentials have no explicit long-range electrostatics. PET-MAD's energies favour large dipoles more than r²SCAN's do, so it probably exaggerates differences between layers. The slab's free faces can set its gap. The melt's height is fixed by an assumed volume for each oxide, which the added thickness mostly repeats.", "note": "This is one small glass. Its step scatters from glass to glass by 0.6 to 1.2 V, depending on the layer, so only the mean of many is a prediction. A state's shares are as the DFT code divides it among the atoms, and another division would give other shares.", "zero_of_the_shifts": "The blank only adds HfO₂ to HfO₂, which should shift nothing, yet its vacuum step lies 0.26 ± 0.05 V from that of the stack with no layer, for an unknown cause. So the zero of these shifts is unsure by about that much, and those from the blank were mostly more negative than the measured ones.", "threshold_shift_of_all_cells_V": {"mean": -0.391, "standard_error": 0.074, "cells": 128, "mean_from_the_stack_with_no_layer": -0.126}, "r2SCAN": {"vacuum_step_hafnia_less_silica_eV": -2.237, "slab_gap_eV": 3.413, "highest_filled_state_shares": {"Si": 0.05, "O": 0.94, "Hf": 0.0, "Mg": 0.01, "Ca": 0.0}, "lowest_empty_state_shares": {"Si": 0.0, "O": 0.4, "Hf": 0.6, "Mg": 0.0, "Ca": 0.0}, "threshold_shift_V": 0.095, "largest_force_left_eV_per_angstrom": 0.118, "dopants": {"Ca": {"effective_coordination_number": 5.2, "oxygen_bond_angstrom": 2.438, "share_of_its_oxygens_on_Si": 0.83, "share_of_its_oxygens_on_Hf": 0.33}, "Mg": {"effective_coordination_number": 4.21, "oxygen_bond_angstrom": 2.009, "share_of_its_oxygens_on_Si": 0.95, "share_of_its_oxygens_on_Hf": 0.25}}, "Si_O_Si_bridges": 38, "oxygens_on_one_Si": 20, "O_O_bonds": 0}, "structure_from_the_learned_potentials": {"cell_angstrom": [10.5, 10.5, 28.0], "elements": "Si Si O O O Si O Si Si O O Si O O Si O O O O O O Si O O Si Si Si Si O O O Si O O O O Si O Si O O O O O Si O O O Si O O Si O Si O O Si O O O Si O Si O O O O O Si O Si O Hf O Hf O O O O O O O O O Hf Hf Hf Hf O O O O O O O Hf Hf Hf O O O O O Hf Hf O O O O Hf O Hf O O O Hf O Hf Hf O Hf O O Hf O O O O Hf Hf Hf O Hf O O O O O Hf O Hf O O O Mg O Mg Mg O O O Mg Ca Mg O Mg O Ca O O", "tags": "1101001110111000010010110100001001100010000000110111110001011111001110111111111111212121212221121122212222212222121221221212122121211121211112221111111111111111", "positions_angstrom": [[9.221, 6.427, 11.825], [5.751, 7.556, 9.478], [6.332, 1.3, 5.172], [2.443, 5.398, 12.889], [5.314, 8.679, 8.379], [4.929, 1.329, 6.025], [7.047, 3.996, 13.365], [7.543, 4.031, 10.472], [6.038, 8.817, 13.852], [9.841, 3.925, 6.899], [5.992, 4.13, 10.729], [8.784, 1.344, 11.756], [0.814, 3.709, 11.485], [1.359, 10.039, 5.418], [8.41, 9.022, 7.366], [3.289, 8.158, 5.598], [5.456, 6.79, 6.395], [8.396, 5.318, 11.049], [3.045, 9.826, 7.611], [9.927, 9.384, 6.937], [4.494, 6.686, 10.004], [8.284, 3.799, 7.36], [2.222, 1.599, 10.742], [8.963, 1.38, 13.363], [10.483, 0.13, 6.063], [2.904, 4.401, 14.186], [7.74, 1.018, 5.946], [6.879, 6.454, 7.089], [4.402, 2.863, 6.105], [0.426, 1.409, 6.933], [10.296, 1.328, 11.085], [3.821, 6.833, 6.378], [3.861, 0.31, 5.335], [2.897, 9.774, 12.005], [3.24, 5.21, 15.577], [8.003, 7.577, 6.761], [0.567, 2.962, 7.325], [3.082, 6.84, 7.856], [0.929, 2.421, 10.438], [7.867, 2.301, 6.932], [8.279, 9.181, 8.958], [9.19, 0.723, 5.192], [6.716, 6.516, 8.709], [3.444, 5.372, 5.751], [4.472, 10.071, 8.384], [1.948, 3.514, 6.75], [4.861, 1.242, 12.361], [4.499, 10.387, 9.996], [2.856, 9.693, 5.981], [0.331, 6.254, 11.671], [8.047, 2.623, 11.159], [3.472, 5.807, 9.077], [6.578, 8.257, 10.664], [7.396, 3.38, 14.801], [8.104, 3.951, 8.952], [0.556, 2.949, 8.943], [3.469, 4.04, 6.701], [0.617, 9.016, 13.172], [7.447, 10.14, 6.728], [5.111, 9.208, 12.57], [4.342, 10.403, 11.643], [5.581, 9.736, 15.17], [1.506, 5.166, 11.531], [6.806, 4.646, 15.764], [3.98, 4.497, 8.206], [5.157, 0.792, 7.559], [2.322, 5.41, 10.147], [8.088, 10.457, 11.232], [0.821, 9.835, 14.578], [7.414, 4.981, 6.664], [8.012, 9.008, 10.537], [9.054, 8.002, 11.288], [7.543, 6.826, 18.7], [2.319, 7.926, 19.127], [7.616, 1.269, 18.7], [8.996, 3.332, 15.301], [9.328, 0.164, 18.911], [0.658, 10.466, 17.212], [7.55, 8.058, 17.131], [9.474, 2.711, 19.125], [6.594, 2.001, 15.073], [7.572, 2.867, 17.485], [2.341, 9.647, 22.82], [8.952, 5.431, 18.452], [2.339, 2.962, 21.294], [2.186, 4.027, 16.922], [5.838, 8.211, 21.3], [9.412, 9.306, 17.366], [4.089, 6.808, 20.814], [5.709, 2.755, 19.151], [9.34, 9.643, 22.825], [7.589, 9.33, 21.007], [2.338, 1.586, 22.767], [0.575, 7.947, 17.225], [4.059, 2.89, 17.03], [4.091, 0.297, 22.392], [2.359, 9.297, 17.394], [9.44, 3.787, 17.333], [2.34, 6.837, 22.77], [0.589, 9.33, 21.004], [0.592, 6.809, 20.813], [2.595, 5.474, 18.37], [0.589, 4.08, 21.002], [5.839, 2.963, 21.294], [7.59, 0.296, 22.393], [2.337, 4.395, 22.821], [7.588, 6.81, 20.814], [2.326, 2.727, 19.054], [4.088, 1.559, 20.81], [7.59, 5.546, 22.393], [0.592, 1.558, 20.809], [9.34, 2.962, 21.294], [0.477, 5.154, 17.091], [5.841, 4.391, 22.823], [5.847, 0.234, 18.714], [4.089, 5.546, 22.395], [7.591, 1.558, 20.81], [5.802, 9.38, 17.18], [0.59, 5.546, 22.392], [9.34, 6.833, 22.767], [0.671, 1.336, 18.713], [4.09, 4.081, 21.006], [5.779, 5.57, 18.326], [9.34, 8.212, 21.298], [5.834, 8.014, 19.179], [4.093, 9.333, 21.003], [9.34, 1.582, 22.763], [9.334, 7.925, 19.119], [2.341, 8.213, 21.297], [4.005, 1.427, 18.653], [0.59, 0.297, 22.39], [4.14, 8.074, 17.197], [4.083, 6.787, 18.714], [2.401, 0.16, 18.997], [5.839, 9.64, 22.828], [3.964, 0.162, 17.008], [9.34, 4.393, 22.822], [7.727, 0.076, 16.911], [5.815, 3.841, 17.358], [9.8, 9.586, 15.261], [0.584, 6.568, 18.579], [5.841, 1.581, 22.762], [7.59, 4.081, 21.004], [5.837, 6.832, 22.769], [9.259, 8.48, 13.539], [1.169, 0.848, 14.102], [6.984, 5.87, 14.006], [5.452, 3.141, 12.288], [7.56, 9.295, 13.708], [1.629, 3.562, 14.81], [5.707, 7.273, 14.104], [7.849, 0.412, 14.826], [3.004, 8.001, 13.343], [1.347, 0.319, 12.056], [2.141, 9.177, 15.301], [0.044, 2.406, 14.396], [4.102, 3.464, 13.716], [4.368, 1.324, 14.708], [0.594, 2.602, 17.066], [8.76, 6.568, 13.372]]}, "structure_after_r2SCAN": {"cell_angstrom": [10.5, 10.5, 28.0], "elements": "Si Si O O O Si O Si Si O O Si O O Si O O O O O O Si O O Si Si Si Si O O O Si O O O O Si O Si O O O O O Si O O O Si O O Si O Si O O Si O O O Si O Si O O O O O Si O Si O Hf O Hf O O O O O O O O O Hf Hf Hf Hf O O O O O O O Hf Hf Hf O O O O O Hf Hf O O O O Hf O Hf O O O Hf O Hf Hf O Hf O O Hf O O O O Hf Hf Hf O Hf O O O O O Hf O Hf O O O Mg O Mg Mg O O O Mg Ca Mg O Mg O Ca O O", "tags": "1101001110111000010010110100001001100010000000110111110001011111001110111111111111212121212221121122212222212222121221221212122121211121211112221111111111111111", "positions_angstrom": [[9.096, 6.447, 11.75], [5.726, 7.54, 9.464], [6.332, 1.3, 5.172], [2.324, 5.547, 12.797], [5.314, 8.679, 8.379], [4.929, 1.329, 6.025], [6.847, 4.138, 13.12], [7.403, 4.061, 10.399], [5.875, 8.892, 13.689], [9.841, 3.925, 6.899], [5.838, 4.135, 10.53], [8.664, 1.396, 11.664], [0.798, 3.723, 11.488], [1.359, 10.039, 5.418], [8.41, 9.022, 7.366], [3.289, 8.158, 5.598], [5.456, 6.79, 6.395], [8.21, 5.37, 11.006], [3.045, 9.826, 7.611], [9.927, 9.384, 6.937], [4.47, 6.678, 10.008], [8.284, 3.799, 7.36], [2.146, 1.576, 10.717], [8.813, 1.449, 13.27], [10.483, 0.13, 6.063], [2.794, 4.528, 14.055], [7.74, 1.018, 5.946], [6.879, 6.454, 7.089], [4.402, 2.863, 6.105], [0.426, 1.409, 6.933], [10.182, 1.404, 11.02], [3.821, 6.833, 6.378], [3.861, 0.31, 5.335], [2.784, 9.783, 11.938], [3.146, 5.32, 15.453], [8.003, 7.577, 6.761], [0.567, 2.962, 7.325], [3.082, 6.84, 7.856], [0.882, 2.441, 10.431], [7.867, 2.301, 6.932], [8.279, 9.181, 8.958], [9.19, 0.723, 5.192], [6.716, 6.516, 8.709], [3.444, 5.372, 5.751], [4.472, 10.071, 8.384], [1.948, 3.514, 6.75], [4.683, 1.313, 12.285], [4.43, 10.448, 9.95], [2.856, 9.693, 5.981], [0.189, 6.24, 11.536], [7.869, 2.646, 11.103], [3.462, 5.802, 9.062], [6.536, 8.246, 10.659], [7.222, 3.524, 14.541], [8.104, 3.951, 8.952], [0.556, 2.949, 8.943], [3.469, 4.04, 6.701], [0.439, 9.13, 12.961], [7.447, 10.14, 6.728], [5.03, 9.282, 12.38], [4.193, 10.468, 11.559], [5.39, 9.866, 14.943], [1.412, 5.216, 11.444], [6.673, 4.821, 15.504], [3.98, 4.497, 8.206], [5.157, 0.792, 7.559], [2.262, 5.422, 10.085], [7.994, 10.493, 11.171], [0.654, 9.93, 14.365], [7.414, 4.981, 6.664], [7.941, 9.032, 10.508], [8.984, 8.034, 11.255], [7.31, 6.988, 18.37], [2.107, 8.119, 18.825], [7.405, 1.458, 18.386], [8.821, 3.493, 15.015], [9.117, 0.357, 18.625], [0.451, 10.607, 16.942], [7.332, 8.212, 16.816], [9.244, 2.91, 18.813], [6.38, 2.179, 14.856], [7.343, 3.062, 17.201], [2.107, 9.858, 22.488], [8.759, 5.639, 18.143], [2.105, 3.174, 20.963], [1.967, 4.137, 16.745], [5.604, 8.423, 20.969], [9.194, 9.462, 17.097], [3.855, 7.02, 20.483], [5.465, 2.974, 18.829], [9.106, 9.854, 22.493], [7.354, 9.542, 20.676], [2.104, 1.798, 22.435], [0.348, 8.085, 16.945], [3.85, 2.982, 16.717], [3.857, 0.509, 22.06], [2.148, 9.451, 17.143], [9.212, 3.98, 17.02], [2.105, 7.049, 22.438], [0.355, 9.542, 20.673], [0.358, 7.021, 20.482], [2.335, 5.652, 18.145], [0.355, 4.292, 20.67], [5.605, 3.175, 20.963], [7.356, 0.508, 22.061], [2.103, 4.607, 22.49], [7.353, 7.022, 20.482], [2.092, 2.944, 18.7], [3.854, 1.771, 20.479], [7.356, 5.758, 22.062], [0.358, 1.77, 20.477], [9.105, 3.174, 20.963], [0.281, 5.293, 16.804], [5.606, 4.603, 22.492], [5.63, 0.434, 18.444], [3.855, 5.758, 22.064], [7.356, 1.77, 20.478], [5.575, 9.527, 16.95], [0.356, 5.758, 22.061], [9.106, 7.045, 22.436], [0.432, 1.503, 18.397], [3.856, 4.292, 20.675], [5.552, 5.745, 17.986], [9.105, 8.424, 20.967], [5.608, 8.21, 18.846], [3.858, 9.544, 20.672], [9.105, 1.794, 22.432], [9.084, 8.122, 18.814], [2.106, 8.425, 20.966], [3.802, 1.594, 18.344], [0.356, 0.509, 22.059], [3.915, 8.211, 16.89], [3.856, 6.934, 18.392], [2.177, 0.371, 18.716], [5.605, 9.852, 22.497], [3.76, 0.285, 16.749], [9.106, 4.605, 22.49], [7.51, 0.237, 16.652], [5.578, 4.008, 17.012], [9.641, 9.672, 15.042], [0.346, 6.717, 18.278], [5.606, 1.792, 22.43], [7.356, 4.292, 20.673], [5.602, 7.044, 22.438], [9.118, 8.533, 13.397], [1.043, 0.942, 13.932], [6.8, 6.004, 13.788], [5.276, 3.196, 12.108], [7.409, 9.311, 13.595], [1.512, 3.685, 14.639], [5.466, 7.361, 13.94], [7.577, 0.537, 14.599], [2.98, 8.03, 13.265], [1.192, 0.258, 11.888], [1.958, 9.248, 15.083], [-0.079, 2.509, 14.217], [3.968, 3.599, 13.541], [4.103, 1.456, 14.518], [0.333, 2.742, 16.751], [8.652, 6.602, 13.302]]}, "run_times": ["melt and quench of 2 cells with the learned potential PET-MAD, 64 runs (160 atoms): 2,763 to 6,867 s each on 4 vCPUs (AMD EPYC).", "r²SCAN relaxation, 128 runs (160 atoms): 96 to 1,149 s each on 16 vCPUs (AMD EPYC, Intel Xeon).", "HSE06 single point, 4 runs (160 atoms): 396 to 776 s each on 16 vCPUs (AMD EPYC, Intel Xeon)."]}